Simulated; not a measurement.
{"formula": "V4O5F7", "space_group": "P1", "property": "effective masses", "method": {"name": "r²SCAN+U without spin–orbit coupling or phonons, as the bare bands' conductivity masses, averaged over each edge's carriers at 300 K", "program": "The DFT code and BoltzTraP2 26.3.1"}, "notes": ["A carrier's mass is the harmonic mean over directions.", "The distance to the next band is the least at one k-point, among the states within 0.1 eV of the edge.", "The moments are held in their order, which a real crystal may have lost at 300 K. Another order, even of nearly the same energy, can halve or double a heavy mass.", "Values are capped at 50 mₑ. A heavier mass is only rough, and the interpolation's noise can make it far too light.", "These masses can depend strongly on the U, and with the same U two codes differed by a quarter in one of our tests. Real carriers in such a crystal may hop as small polarons, which are left out.", "The remaining notes are on the crystal's structure and ground state.", "In our tests on five chlorides and bromides, the gap in r²SCAN with a U was up to 1.5 eV too narrow. We have tested no fluoride, whose gap may be several eV too narrow.", "r²SCAN+U can choose the wrong magnetic order, or give one to a crystal that really has none.", "A U can give moments to a compound with one d electron that really has none, as it does the metal SrVO₃, and VO₂, whose ions really pair."], "caution": "Some of these results are doubtful; see the notes after them.", "values": {"electron_mass_mₑ": 1.9, "electron_masses_by_direction_mₑ": {"along b": 0.76, "along a": 3.8, "along c": "over 50"}, "electron_density_of_states_mass_mₑ": 4.0, "effective_density_of_conduction_states_at_300_K_per_cm3": 2e+20, "distance_to_the_next_conduction_band_of_its_spin_eV": 0.26, "hole_mass_mₑ": 13, "hole_masses_by_direction_mₑ": {"at 2° from [1−10]": 7.0, "along [110]": 12, "along c": "over 50"}, "hole_density_of_states_mass_mₑ": 16, "effective_density_of_valence_states_at_300_K_per_cm3": 1.6e+21, "distance_to_the_next_valence_band_of_its_spin_eV": 0.01}, "structure": {"cell": {"a": 5.134, "b": 5.271, "c": 7.345, "alpha": 90.39, "beta": 90.31, "gamma": 90.04}, "sites": [["V", "1a", 0, 0, 0], ["V", "1a", 0.0198, 0.0082, 0.4866], ["V", "1a", 0.4593, 0.4995, 0.9986], ["V", "1a", 0.523, 0.4978, 0.5003], ["O", "1a", 0.0595, 0.9887, 0.2635], ["O", "1a", 0.1913, 0.2535, 0.5463], ["O", "1a", 0.2652, 0.7418, 0.9648], ["O", "1a", 0.1945, 0.2419, 0.9655], ["O", "1a", 0.7685, 0.6791, 0.4662], ["F", "1a", 0.2681, 0.76, 0.5583], ["F", "1a", 0.3872, 0.4812, 0.2571], ["F", "1a", 0.5816, 0.4459, 0.7557], ["F", "1a", 0.6893, 0.1711, 0.4623], ["F", "1a", 0.7704, 0.6907, 0.0471], ["F", "1a", 0.6879, 0.1916, 0.0488], ["F", "1a", 0.8903, 0.958, 0.7491]], "relaxed_in": "r²SCAN+U (U = 1 eV on V)", "starting_structure": "a calculated one from the Materials Project"}, "ground_state": {"method": "r²SCAN+U", "program": "dft", "energy_above_hull_meV_per_atom": 13, "magnetic_order": "antiferromagnetic", "kind_of_order_is_decided_in_this_method": false}, "notes_on_the_results": {"notes": ["Electrons: 0.76 mₑ along b, 3.82 along a and over 29000 along c, with a harmonic mean of 1.90. Their density-of-states mass, with all bands and valleys, is 3.96 mₑ. At the edge's own wavevector, the next band of its spin lies 0.46 eV higher. Among the states within 0.1 eV of the edge, that vertical distance falls to about 0.26 eV.", "Holes: 6.96 mₑ at 2° from [1−10], 12.0 along [110] and 1800 along c, with a harmonic mean of 13.2. Their density-of-states mass, with all bands and valleys, is 16.3 mₑ. At the edge's own wavevector, the next band of its spin lies 0.05 eV lower. Among the states within 0.1 eV of the edge, that vertical distance falls to about 0.01 eV.", "The gap of these bands, 1.35 eV, is well under HSE06's, 2.90, but HSE06 can overstate the gaps of such compounds, so either may be the nearer.", "The magnetic cell is twice as large as the crystal's primitive cell. That folds the bands, so the next band can be the same one, brought from another wavevector.", "The remaining notes are on the crystal's structure and ground state.", "The crystal's relaxation moved far from the starting structure.", "Another structure of this formula, one from the Materials Project in space group P1 too but with its atoms arranged differently, lies 8 meV per atom below the crystal.", "The magnetic order is undecided, since the lowest states are too close to rank with confidence.", "The gap depends on the order: in r²SCAN+U and on the same k-points, another state, with a net moment of 1.0 μB per formula unit, has a gap that is 0.05 eV narrower."], "on_the_method": {"known_error": "We have no test on magnets or on bands as narrow as its holes', whose masses depend strongly on the functional and the U, and whose real carriers often hop as small polarons."}}, "run_times": {"this_property": ["r²SCAN+U single point with band energies, 6 runs (32 atoms, 96 k-points, spin-polarised): from 56 s (bands at 1 k-point) to 4.2 min (bands at 320 k-points) on 16 vCPUs (AMD EPYC), summing to 17 min.", "BoltzTraP2, band interpolation and Boltzmann transport (32 atoms, 12 bands, 598 irreducible k-points): 9 s on 4 vCPUs (AMD EPYC).", "Together these used 4.5 vCPU-hours."]}}